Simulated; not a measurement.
{"formula": "V4WMn3", "space_group": "P4/mmm", "property": "magnetocrystalline anisotropy and orbital moments", "method": {"name": "r²SCAN with spin–orbit coupling, in the projected form, by second variation, summed by tetrahedra", "program": "dft", "known_error": "On 20 ferromagnetic metals in our tests, given their measured structures and orders, it had the measured easy direction for 16 and the anisotropy constant within a factor of two for 10, but another order can reverse its sign. r²SCAN has no unique form for spins that can tilt. On 60 random magnets with small cells, in the DFT code but with smearing, older PAW data and coarser k-meshes, the spin–orbit part in its multicollinear form, which we trust less, differed from the projected form's by a median of 21%, and had the other sign for 6. In the projected form, second variation came within 10% of self-consistent runs for 56 of the 58 of those that had both."}, "notes": ["With so heavy an element, second variation can be a third off a self-consistent result.", "The anisotropy is for 0 K, and includes the dipolar energy. We haven't tested the orbital moments against measurements.", "The remaining notes are on the crystal's structure and ground state.", "r²SCAN can give a metal moments that are too large, or that the real one lacks, and can choose the wrong order.", "r²SCAN's large moments on V made several metals' volumes over 5% too large in our tests."], "structure": {"cell": {"a": 3.01, "c": 11.98}, "sites": [["V", "2g", 0, 0, 0.1286], ["V", "2g", 0, 0, 0.3761], ["W", "1c", 0.5, 0.5, 0], ["Mn", "1d", 0.5, 0.5, 0.5], ["Mn", "2h", 0.5, 0.5, 0.2552]], "relaxed_in": "r²SCAN", "starting_structure": "a calculated one from the Alexandria database"}, "values": {"anisotropy_constant_MJ_per_m3": -1.61, "anisotropy_energy_meV_per_magnetic_atom": -0.16, "easy_plane_at_right_angles_to": "c", "direction_is_clear_of_the_k_point_error": true, "orbital_moments_μB": {"spins along c": {"V1": -0.048, "V2": -0.024, "Mn1": 0.011, "Mn2": 0.013}, "spins along a": {"V1": -0.053, "V2": -0.024, "Mn1": 0.012, "Mn2": 0.015}}}, "ground_state": {"method": "r²SCAN", "program": "dft", "energy_above_hull_meV_per_atom": 23, "magnetic_order": "antiferromagnetic"}, "notes_on_the_results": {"notes": ["In the calculated order, spins are opposed in all of the Mn2–V2 pairs at 2.57 Å and in all of the Mn1–V2 pairs at 2.60 Å. An element's sites are numbered as they come in the structure. The real crystal's pattern can be another.", "Spin–orbit coupling is added to the collinear state by second variation. In r²SCAN the spin moments within atomic spheres are V1 ±1.26, V2 ±2.01, Mn1 ±2.75, Mn2 ±2.70 μB. The magnetic atoms are taken to be those of V1, V2, Mn1 and Mn2.", "The spins lie in the plane at right angles to c. Along c they cost 0.156 meV per magnetic atom more, so K = −1.61 MJ/m³, to within about 0.14 from the k-points and how they are summed.", "In meV per magnetic atom, the energy along a less that along c is made of −0.129 from spin–orbit coupling in second variation with smearing, −0.024 from removing the smearing and −0.003 from the dipolar fields between the atoms (without a sample's shape). Half the change in each element's spin–orbit energy is V −0.039, W −0.108, Mn +0.014. That splits what two elements cause together equally between them, and would add up to the first part if second order were exact.", "Orbital moments are means over a site's atoms, projected on orthogonalised (Löwdin) atomic orbitals, in second variation, and positive where parallel to the atom's spin.", "The dipolar part is summed over the spin density of the run without spin–orbit coupling. It leaves out each atom's field on itself, taking an atom to be all the points that lie nearest to it. With touching spheres as the atoms, it would be −0.002 meV per magnetic atom, in place of −0.003.", "In its projected form, r²SCAN sees the spin density only along the direction that is being tested, so a tilt of the spins away from that direction has no exchange field.", "The finest k-mesh has 4,374 points. The directions' energies are summed on it by tetrahedra, which have no smearing but converge more slowly with the k-mesh. The density, the spin and orbital moments and the elements' shares have a Gaussian smearing of 0.1 eV. The PAW data and the cutoff, of 528 eV, are the defaults of the DFT code."]}, "run_times": {"this_property": ["r²SCAN single point (16 atoms, 162 k-points, spin-polarised): 20 s on 8 vCPUs (Intel Xeon).", "NumPy and SciPy, dipolar sum over the spin density: 6 s on 8 vCPUs (Intel Xeon).", "r²SCAN single point with force-theorem magnetic anisotropy, continued from the converged state, 3 runs (16 atoms, 162 k-points, spin-polarised): from 65 s to 7.7 min (4,374-point k-mesh for the non-self-consistent bands) on 8 vCPUs (Intel Xeon), summing to 12 min.", "Together these used 1.7 vCPU-hours."]}}